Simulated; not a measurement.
{"formula": "Sr5Mo2P7", "space_group": "P-1", "property": "refractive index and optical absorption", "method": {"name": "r²SCAN+rVV10 by independent particles, moved to HSE06's gap, without excitons, local fields, phonons or spin–orbit coupling", "program": "dft", "known_error": "In our tests on 54 crystals with direct gaps over 1.2 eV, it missed the refractive index measured below the gap by 3% on average, while Abbe numbers were about a quarter too high, and absorption near the edge was often only half the measured."}, "notes": ["The onsets share the error of HSE06's gap. In our tests on 150 semiconductors to which it gave 1 to 4 eV, HSE06 missed the measured gap by 0.3 eV on average, and was up to about 1 eV too narrow in ionic ones.", "Coordinates of k are in the reciprocal axes of the conventional cell."], "caution": "The crystal's structure or ground state is in some doubt; see the notes after the results.", "values": {"refractive_index_at_long_wavelengths": 3.36, "electronic_permittivity": 11.3, "refractive_index_at_589_nm": 3.39, "refractive_index_at_589_nm_by_polarisation": {"at 29° from c": 3.21, "at 21° from b": 3.31, "at 22° from a": 3.65}, "birefringence_at_long_wavelengths": 0.264, "birefringence_at_589_nm": 0.443, "abbe_number": null, "onset_of_direct_absorption_at_1_per_μm_eV": 1.09, "onset_above_band_gap_eV": 0.08, "onset_of_direct_absorption_at_10_per_μm_eV": 1.44, "direct_absorption_at_589_nm_per_μm": 36, "efficiency_of_an_ideal_solar_cell_0.5_μm_thick_by_direct_absorption_percent": 28.9}, "structure": {"cell": {"a": 7.468, "b": 10.514, "c": 10.62, "alpha": 114.59, "beta": 98.94, "gamma": 91.23}, "sites": [["Sr", "2i", 0.0909, 0.2259, 0.0886], ["Sr", "2i", 0.2198, 0.0054, 0.3857], ["Sr", "2i", 0.2267, 0.4062, 0.8431], ["Sr", "2i", 0.3489, 0.5915, 0.3454], ["Sr", "2i", 0.3738, 0.8488, 0.7693], ["Mo", "2i", 0.0757, 0.3656, 0.4772], ["Mo", "2i", 0.3861, 0.7827, 0.0939], ["P", "2i", 0.0792, 0.8071, 0.4983], ["P", "2i", 0.101, 0.5738, 0.6852], ["P", "2i", 0.141, 0.6609, 0.1094], ["P", "2i", 0.2646, 0.9652, 0.0575], ["P", "2i", 0.3409, 0.303, 0.4008], ["P", "2i", 0.421, 0.1331, 0.6963], ["P", "2i", 0.4666, 0.3535, 0.0841]], "relaxed_in": "r²SCAN+rVV10", "starting_structure": "a calculated one from the Alexandria database"}, "ground_state": {"method": "r²SCAN+rVV10", "program": "dft", "energy_above_hull_meV_per_atom": 99, "magnetic_order": "none"}, "notes_on_the_results": {"notes": ["Every transition is moved up by 0.34 eV, which makes the least direct gap 1.05 eV, as in HSE06. The band gap in HSE06 is 1.01 eV, and without phonons nothing is absorbed between the two.", "The transition across r²SCAN+rVV10's least direct gap, at the zone-boundary point k = (0, 0.5, 0), is weak: its Kane energy 2|p|²/m is 0.24 eV, as a mean over polarisations. The first transition at that point whose mean Kane energy is 1 eV or more lies 1.54 eV higher.", "Some polarisation reaches 1 per μm at 1.05 eV, and at 1.25 eV all of them do, a spread of 0.20 eV. The first polarisation lies at 55° from c and the last at 36° from c, 76° apart.", "Up to 8 eV, the mean ε₂, smoothed by 0.1 eV, has a peak of 12 at 2.0 eV.", "Light of 589 nm lies above the direct gap, so the index there is the real part of a complex one, which we haven't tested and which can change fast with the wavelength. The mean index doesn't rise from 656 nm to 486, where it is 3.87 and 2.92, so it has no Abbe number.", "Sunlight (AM1.5G) offers 47.6 mA/cm² above the band gap of 1.01 eV, of which a film 500 nm thick on a mirror, with no reflection at its front, absorbs 43.8. With only the radiative loss of a perfect absorber with that gap, a film's efficiency would be 28.9%.", "The remaining notes are on the crystal's structure and ground state.", "At its size, the gap in r²SCAN+rVV10 is typically 20 to 40% too narrow, by our tests, and can be under half the real one."]}, "run_times": {"this_property": ["HSE06 single point with band energies (28 atoms, 12 k-points, bands at 6 k-points): 49 s on 32 vCPUs (Intel Xeon).", "r²SCAN+rVV10 single point with independent-particle optics (28 atoms, 45 k-points, 317 bands, k·p interpolation between the k-points): 2.4 min on 16 vCPUs (Intel Xeon).", "r²SCAN+rVV10 single point with independent-particle optics (28 atoms, 45 k-points, 1 k-point for the optics, 113 empty bands): 64 s on 16 vCPUs (Intel Xeon).", "Together these used 81 vCPU-minutes."]}}